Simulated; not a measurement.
{"formula": "Zr6Ga2B", "space_group": "P-62m", "property": "Bader charges", "method": {"name": "r²SCAN, with Bader's analysis of the density", "program": "our DFT code", "known_error": "In our tests on over 100 crystals, our DFT code's and VASP's mean charges of an element differed by 0.01 e in the median, and by about 0.3 e at most, in perchlorates, where our DFT code's match a calculation with all the electrons."}, "notes": ["Sites are numbered by element in the order of the structure's list, and are given only where an element's atoms differ by 0.05 e or more.", "A Bader charge is not an oxidation state: in a salt it's usually smaller, and in an alloy it also counts how the atoms share the space.", "Our own script averages the atoms' charges, and gives any maximum of the density on a bond between two like atoms of a non-metal or metalloid to those atoms.", "Electrons between the atoms, as in an electride, count as an atom's unless the density has a maximum there."], "caution": "The crystal's structure or ground state is in some doubt; see the notes after the results.", "values": {"mean_charges_e": {"Zr": 0.92, "Ga": -1.69, "B": -2.11}, "charges_of_unlike_sites_e": {"Zr1": 0.86, "Zr2": 0.97}, "mean_basin_volumes_Å3": {"Zr": 18.0, "Ga": 24.4, "B": 17.4}}, "structure": {"cell": {"a": 7.559, "c": 3.526}, "sites": [["Zr", "3f", 0.2371, 0, 0], ["Zr", "3g", 0.5972, 0, 0.5], ["Ga", "2c", "1/3", "2/3", 0], ["B", "1b", 0, 0, 0.5]], "relaxed_in": "r²SCAN", "starting_structure": "a calculated one from the Open Quantum Materials Database"}, "ground_state": {"method": "r²SCAN", "program": "our DFT code", "energy_above_hull_meV_per_atom": 51, "magnetic_order": "none", "kind_of_order_is_decided_in_this_method": false}, "notes_on_the_results": {"notes": ["The remaining notes are on the crystal's structure and ground state.", "The magnetic order is undecided, since the lowest states are too close to rank with confidence."]}, "run_times": {"this_property": ["Our DFT code, r²SCAN single point with Bader charges (9 atoms, 686 k-points): 30 s on 4 vCPUs (AMD EPYC)."]}}